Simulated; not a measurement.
{"formula": "CoPO4", "space_group": "C222_1", "property": "relaxed structure and formation energy", "method": {"name": "r²SCAN+U (U = 2.3 eV on Co)", "program": "dft", "known_error": "On oxides and halides with a U in our tests, it missed measured formation enthalpies by 0.03 eV per atom and volumes by 1% on average. Its competing phases and elements may have used any of our builds. Put on one zero, their energies agreed within 0.13 meV per atom in nine of ten, but about one magnetic run in fifty ended in another state."}, "notes": ["The hull is built from a list of measured and predicted phases of these elements, in the same method. Most of those were relaxed by a learned potential and then loosely by DFT, which in a few left the potential's cell as it was.", "The energies of the metals with a U, and of O₂, F₂ and Cl₂, each have a shift that is fitted to measured formation enthalpies.", "A label such as O1 counts that element's sites, in the structure's order.", "The formation energy is relative to Co's fitted energy, black P (measured enthalpies usually start from red P or else from white P, which lies higher) and O₂'s fitted energy.", "In our tests on oxides, the gap in r²SCAN with a U missed measured ones by 0.5 eV on average, and was about as often too wide as too narrow.", "r²SCAN+U can choose the wrong magnetic order, or give one to a crystal that really has none."], "caution": "Some of these results are doubtful; see the notes after them.", "values": {"formation_energy_eV_per_atom": -1.888, "energy_above_hull_meV_per_atom": 67, "band_gap_eV": 1.53, "gap_is_direct": true, "least_direct_gap_eV": 1.53, "density_g_per_cm3": 2.96, "volume_Å3_per_atom": 14.37, "magnetic_order": "antiferromagnetic", "kind_of_order_is_decided_in_this_method": true, "net_moment_μB_per_formula_unit": 0.0, "dimensions_of_bonding": 3, "is_polar": false, "nearest_neighbours_Å": {"P–O": 1.53, "Co–O": 1.85}, "neighbours": {"Co": "4 O at 1.85 Å [CoO₄ tetrahedron, angles 107 to 113°]", "P": "4 O (2 at 1.53 and 2 at 1.54 Å)", "O1": "1 P at 1.54 Å and 1 Co at 1.85 Å (P–O–Co 133°)", "O2": "1 P at 1.53 Å and 1 Co at 1.85 Å (P–O–Co 136°)"}, "lowest_mixture_of_other_formulas": [{"formula": "Co2P2O7", "space_group": "P2_1/c", "share_of_atoms": 0.917, "formation_energy_eV_per_atom": -2.133, "structure_is_from": "the Materials Project"}, {"formula": "O2", "share_of_atoms": 0.083}], "energy_above_that_mixture_meV_per_atom": 67}, "structure": {"cell": {"a": 7.188, "b": 7.348, "c": 6.531}, "sites": [["Co", "4a", 0.1803, 0, 0], ["P", "4b", 0, 0.3132, 0.25], ["O", "8c", 0.0268, 0.1952, 0.0575], ["O", "8c", 0.1717, 0.4343, 0.2813]], "relaxed_in": "r²SCAN+U (U = 2.3 eV on Co)", "before_relaxation": {"source": "a calculated one from the Open Quantum Materials Database", "space_group": "C222_1", "cell": {"a": 6.822, "b": 7.022, "c": 6.469}, "sites": [["Co", "4a", 0.1644, 0, 0], ["P", "4b", 0, 0.3317, 0.25], ["O", "8c", 0.0084, 0.2097, 0.0506], ["O", "8c", 0.1857, 0.457, 0.2659]]}}, "notes_on_the_results": {"notes": ["DFT reaches this structure both by itself and after a learned potential has taken the relaxation's first steps. No distortion of lower symmetry was looked for, except any that an order of spins or orbitals brings, so the crystal may be unstable against one.", "Through its 4 O, Co shares corners with 4 P. Through its 4 O, P shares corners with 4 Co.", "Another structure of this formula, one from the Materials Project in space group Cmcm, lies 52 meV per atom below the crystal. That structure has a formation energy of −1.941 eV per atom and 10.6 Å³ per atom, and is listed with 12 atoms in its primitive cell. On its own mesh of k-points, that structure's gap is 1.4 eV in r²SCAN+U (a full calculation may find another magnetic order, and a gap that differs by about 1 eV).", "Another structure of this formula, one from the Materials Project in space group Pnma, lies 45 meV per atom below the crystal.", "Occupations of the d shells' natural orbitals, out of 1 for each spin, with U = 2.3 eV on Co: Co, majority 1.00 × 2, 0.99 × 3 and minority 1.00, 0.27, 0.26, 0.19, 0.18.", "The electrons with a U may settle in several states, and this is the lowest that a search found in this cell.", "The band gap is direct, at a point near k = (0, 0.83, 0.38). The conduction bands are as low at the zone-boundary point k = (0, 1, 0.5), to within 0.01 eV. Here k is in the reciprocal axes of the conventional cell."]}, "run_times": {"relaxation_and_ground_state": ["The learned potential PET-OMat, first guess at the structure, which DFT may not use (12 atoms): 12 s on 4 vCPUs (AMD EPYC).", "r²SCAN+U single point, 18 runs: from 7 s (12 atoms, 32 k-points, light settings) to 74 s (12 atoms, 216 k-points, spin-polarised) on 4 vCPUs (Intel Xeon), summing to 8.5 min.", "r²SCAN+U single point (12 atoms, 216 k-points, spin-polarised): 35 s on 16 vCPUs (Intel Xeon).", "r²SCAN+U search for the lowest filling of the orbitals, 3 runs (12 atoms, spin-polarised, light settings): from 26 s (3×3×3 k-mesh) to 3.5 min (16 k-points) on 4 vCPUs (Intel Xeon), summing to 6.0 min.", "r²SCAN+U relaxation, 2 runs (12 atoms, spin-polarised): 15 s (60 k-points, 2 steps) and 21 s (72 k-points, 8 steps) on 16 vCPUs (Intel Xeon).", "r²SCAN+U relaxation (12 atoms, 36 k-points, spin-polarised, 7 steps): 29 s on 4 vCPUs (Intel Xeon).", "r²SCAN+U single point with band energies, 2 runs (12 atoms, 216 k-points, spin-polarised): 10 s (bands at 28 k-points) and 30 s (bands at 92 k-points) on 16 vCPUs.", "Together these used 90 vCPU-minutes."]}}